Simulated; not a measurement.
{"formula": "CoRuGaGe", "space_group": "F-43m", "property": "magnetic moments under pressure", "method": {"name": "r²SCAN, from cells of slightly less and more volume with the shape and atoms relaxed, at 0 K", "program": "dft", "known_error": "In our tests of r²SCAN on three strongly magnetic metals, the net moment's fall with pressure was within 12% of the measured one in two of them, but three times too small in YFe₂, and in 29 crystals whose d ln m/d ln V was 1 or more, another meta-GGA found no magnetic order in half, and typically differed by a factor of two in the rest."}, "notes": ["The remaining notes are on the crystal's structure and ground state.", "r²SCAN puts the magnetic metals Cr, Fe and Co too low in energy beside many of their compounds, so one that has been made can seem unstable, most of all where that element is among its competing phases.", "r²SCAN can give a metal moments that are too large, or that the real one lacks, and can choose the wrong order."], "caution": "The crystal's structure or ground state is in some doubt; see the notes after the results.", "structure": {"cell": {"a": 5.893}, "sites": [["Co", "4a", 0, 0, 0], ["Ru", "4b", 0.5, 0.5, 0.5], ["Ga", "4c", 0.25, 0.25, 0.25], ["Ge", "4d", 0.75, 0.75, 0.75]], "relaxed_in": "r²SCAN", "starting_structure": "a calculated one from the Alexandria database"}, "values": {"log_moment_slope_with_log_volume": 3.46, "hydrostatic_bulk_modulus_GPa": 194}, "ground_state": {"method": "r²SCAN", "program": "dft", "energy_above_hull_meV_per_atom": 138, "magnetic_order": "antiferromagnetic"}, "notes_on_the_results": {"notes": ["With 2% less and more volume (steps of 0.02 in ln V), and the shape and atoms relaxed, in the same magnetic order, the pressure changes by +4.09 and −3.67 GPa, which is a bulk modulus of 194 GPa.", "The integral of the spin density's size, which is 0.31 μB per atom, changes by −6.76% when squeezed and by +7.06% when stretched, so d ln m/d ln V is 3.46.", "The remaining notes are on the crystal's structure and ground state.", "In its magnetic order, a distortion strains the crystal by up to 0.4%, which is averaged out in the structure that is given."]}, "run_times": {"this_property": ["r²SCAN relaxation in a fixed cell, 7 runs (8 atoms, 864 k-points, spin-polarised, 1 step): 14 to 25 s each on 16 vCPUs (Intel Xeon), summing to 2.2 min."]}}